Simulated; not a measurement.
{"formula": "Au2Pb", "space_group": "Fd-3m", "property": "electric field gradients and quadrupole couplings", "method": {"name": "r²SCAN", "program": "dft", "known_error": "These runs use's own PAW data, which differ from the ground state's."}, "notes": ["The gradients are for atoms at rest. Vzz is the tensor's principal value of largest size. A coupling is the size of eQVzz/h, for the isotope's tabulated quadrupole moment Q (Stone, IAEA, INDC(NDS)-0833, 2021).", "Spin–orbit coupling is left out, which can move the gradients at and beside Au and Pb. In our tests it moved some heavy elements' by next to nothing, and Bi's in Bi₂Se₃ by over half.", "The remaining notes are on the crystal's structure and ground state.", "A real form can lie above another if it is made at high pressure or temperature. DFT can also misrank two forms, as r²SCAN puts rutile above anatase, and hcp Co above bcc."], "caution": "The crystal's structure or ground state is in some doubt; see the notes after the results.", "values": {"sites": {"Au": {"Vzz_1e21_V_per_m2": -21.3, "asymmetry": 0.0, "Vzz_axis": "along ⟨111⟩", "isotope": "197Au", "quadrupole_coupling_size_MHz": 281, "highest_NQR_line_MHz": 141}, "Pb": {"Vzz_1e21_V_per_m2": 0.0}}}, "structure": {"origin_choice": 2, "cell": {"a": 8.043}, "sites": [["Au", "16c", 0, 0, 0], ["Pb", "8b", 0.375, 0.375, 0.375]], "relaxed_in": "r²SCAN", "starting_structure": "a measured one from the Crystallography Open Database"}, "ground_state": {"method": "r²SCAN", "program": "dft", "energy_above_hull_meV_per_atom": 14, "magnetic_order": "none"}, "notes_on_the_results": {"notes": ["Among the atoms of Au, Vzz lies along 4 different directions.", "By Löwdin's projections in the DFT code, Au's d orbitals hold 9.75 electrons, and dxy + dx²−y² − (dxz + dyz)/2 − dz² is +0.01, with z along the axis of Vzz. These counts move charge from anions to cations, so they compare only between sites with like neighbours, and to about 0.03 electron. A positive imbalance makes Vzz more positive, but uneven p orbitals, which aren't counted, often outweigh it.", "The gradient at Au is less sure than the known error says. Those of linear gold(I) were 11 to 38% too small, and those of square-planar gold(III) up to 1.9 mm/s off, most of all where the measured one is near zero.", "The remaining notes are on the crystal's structure and ground state.", "Another structure of this formula, one from the Materials Project in space group Pbcn, lies 6 meV per atom below the crystal."]}, "run_times": {"this_property": ["r²SCAN single point with electric field gradients (6 atoms, 15×15×15 k-mesh): 16 s on 4 vCPUs (Intel Xeon).", "r²SCAN single point with electric field gradients on a coarser k-mesh as a check (6 atoms, 11×11×11 k-mesh): 9 s on 4 vCPUs (Intel Xeon).", "r²SCAN single point (6 atoms, 9×9×9 k-mesh): 7 s on 4 vCPUs (AMD EPYC).", "Together these used 2.1 vCPU-minutes."]}}